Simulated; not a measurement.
{"formula": "Ba2Cd(HPO4)2(H2PO4)2", "space_group": "P2_1/c", "property": "electric field gradients and quadrupole couplings", "method": {"name": "r²SCAN", "program": "dft", "known_error": "In our tests on 74 crystals, 83 quadrupole couplings of various elements lay typically 10% from the measured ones, and within 25% four times in five, though small ones can be far off."}, "notes": ["The gradients are for atoms at rest. Vzz is the tensor's principal value of largest size. A coupling is the size of eQVzz/h, for the isotope's tabulated quadrupole moment Q (Stone, IAEA, INDC(NDS)-0833, 2021). A site's number counts its element's sites in the structure's order.", "Our tests had no ²H. Where water or a CH₃, NH₃ or NH₄ group turns, a measured coupling is an average, and can be far smaller.", "The remaining notes are on the crystal's structure and ground state.", "The gap in r²SCAN is typically 20 to 30% too narrow, by our tests."], "caution": "Some of these results are doubtful; see the notes after them.", "values": {"sites": {"Ba": {"Vzz_1e21_V_per_m2": -6.77, "asymmetry": 0.98, "isotope": "137Ba", "quadrupole_coupling_size_MHz": 38.6, "highest_NQR_line_MHz": 22.2}, "Cd": {"Vzz_1e21_V_per_m2": -4.19, "asymmetry": 0.64}, "H1": {"Vzz_1e21_V_per_m2": 2.22, "asymmetry": 0.12, "isotope": "2H", "quadrupole_coupling_size_MHz": 0.154, "highest_NQR_line_MHz": 0.12}, "H2": {"Vzz_1e21_V_per_m2": 2.53, "asymmetry": 0.11, "isotope": "2H", "quadrupole_coupling_size_MHz": 0.175, "highest_NQR_line_MHz": 0.136}, "H3": {"Vzz_1e21_V_per_m2": 2.35, "asymmetry": 0.17, "isotope": "2H", "quadrupole_coupling_size_MHz": 0.163, "highest_NQR_line_MHz": 0.129}, "P1": {"Vzz_1e21_V_per_m2": -4.02, "asymmetry": 0.59}, "P2": {"Vzz_1e21_V_per_m2": 3.09, "asymmetry": 0.36}, "O1": {"Vzz_1e21_V_per_m2": 8.52, "asymmetry": 0.47, "Vzz_axis": "towards a neighbouring P", "isotope": "17O", "quadrupole_coupling_size_MHz": 5.27, "highest_NQR_line_MHz": 1.52}, "O2": {"Vzz_1e21_V_per_m2": 8.06, "asymmetry": 0.08, "Vzz_axis": "towards a neighbouring P", "isotope": "17O", "quadrupole_coupling_size_MHz": 4.99, "highest_NQR_line_MHz": 1.5}, "O3": {"Vzz_1e21_V_per_m2": 8.99, "asymmetry": 0.09, "Vzz_axis": "towards a neighbouring P", "isotope": "17O", "quadrupole_coupling_size_MHz": 5.57, "highest_NQR_line_MHz": 1.67}, "O4": {"Vzz_1e21_V_per_m2": 10.9, "asymmetry": 0.97, "Vzz_axis": "at 37° to the line to its nearest atom, an H", "isotope": "17O", "quadrupole_coupling_size_MHz": 6.76, "highest_NQR_line_MHz": 1.8}, "O5": {"Vzz_1e21_V_per_m2": 8.71, "asymmetry": 0.32, "Vzz_axis": "towards a neighbouring P", "isotope": "17O", "quadrupole_coupling_size_MHz": 5.39, "highest_NQR_line_MHz": 1.59}, "O6": {"Vzz_1e21_V_per_m2": 8.53, "asymmetry": 0.14, "Vzz_axis": "towards a neighbouring P", "isotope": "17O", "quadrupole_coupling_size_MHz": 5.28, "highest_NQR_line_MHz": 1.58}, "O7": {"Vzz_1e21_V_per_m2": 11.3, "asymmetry": 0.93, "Vzz_axis": "at 33° to the line to its nearest atom, an H", "isotope": "17O", "quadrupole_coupling_size_MHz": 6.98, "highest_NQR_line_MHz": 1.87}, "O8": {"Vzz_1e21_V_per_m2": 11.4, "asymmetry": 0.97, "isotope": "17O", "quadrupole_coupling_size_MHz": 7.03, "highest_NQR_line_MHz": 1.87}}}, "structure": {"cell": {"a": 5.448, "b": 10.17, "c": 12.327, "beta": 100.22}, "sites": [["Ba", "4e", 0.1375, 0.154, 0.3227], ["Cd", "2a", 0, 0, 0], ["H", "4e", 0.2965, 0.5355, 0.066], ["H", "4e", 0.3807, 0.6748, 0.7563], ["H", "4e", 0.4321, 0.1814, 0.0608], ["P", "4e", 0.2372, 0.6971, 0.9472], ["P", "4e", 0.4148, 0.0093, 0.8013], ["O", "4e", 0.0737, 0.7247, 0.5106], ["O", "4e", 0.1614, 0.6967, 0.8233], ["O", "4e", 0.1758, 0.011, 0.8483], ["O", "4e", 0.2405, 0.5482, 0.9835], ["O", "4e", 0.3617, 0.0563, 0.1245], ["O", "4e", 0.3764, 0.5583, 0.1887], ["O", "4e", 0.4784, 0.1596, 0.785], ["O", "4e", 0.4798, 0.239, 0.5196]], "relaxed_in": "r²SCAN", "starting_structure": "a measured one from the Crystallography Open Database"}, "ground_state": {"method": "r²SCAN", "program": "dft", "energy_above_hull_meV_per_atom": 0, "magnetic_order": "none"}, "notes_on_the_results": {"notes": ["By Löwdin's projections, O4's p orbital along the axis of Vzz holds 1.48 electrons, and the two across it 1.79 each on average; O7's p orbital along the axis of Vzz holds 1.48 electrons, and the two across it 1.79 each on average; O8's p orbital along the axis of Vzz holds 1.48 electrons, and the two across it 1.79 each on average. These counts move charge from anions to cations, so they compare only between sites with like neighbours, and to about 0.03 electron. In our tests such counts followed large changes of a gradient, but not always those of about 10%.", "Where the asymmetry is near 1, Vzz's sign and axis say little."]}, "run_times": {"this_property": ["r²SCAN single point with electric field gradients (58 atoms, 72 k-points): 22 s on 16 vCPUs (AMD EPYC).", "r²SCAN single point (58 atoms, 72 k-points): 43 s on 16 vCPUs (AMD EPYC).", "Together these used 17 vCPU-minutes."]}}